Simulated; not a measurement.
{"formula": "RbAl(NH2)4", "space_group": "P4/n", "property": "Seebeck coefficient against doping and temperature", "of": {"carriers": "electrons"}, "method": {"name": "Boltzmann equation at a constant relaxation time, on r²SCAN's bands with spin–orbit coupling and without rVV10", "program": "The DFT code and BoltzTraP2 26.3.1", "known_error": "In our only tests with gaps over 1 eV in r²SCAN, on three oxides and TiCoSb, whose gaps reach 2.2 eV, it fell short of all 14 measured coefficients, typically by a third."}, "notes": ["BoltzTraP2 interpolated the bands from 94 k-points that symmetry leaves distinct, and misses further points near the edges by about 1 meV.", "Each mass is that of one parabolic band with as many electrons and the same conductivity or Seebeck coefficient.", "The values without an axis are for grains of all orientations side by side.", "While one sign of carrier conducts, the coefficient depends on how the relaxation time changes with energy, and not on its length. The second set of values has scattering in proportion to the density of states, which in doped crystals missed measurements by more, nearly always falling short, and sometimes had the wrong sign.", "The highest power factor is sought among the dopings of 10¹⁷ to 10²¹ per cm³ that give the coefficient the carriers' own sign, and leave the Fermi level within 0.5 eV of the gap.", "Doping only moves the Fermi level in the static crystal's bands, which is crude at 10²¹ per cm³. Phonon drag and polarons are left out, and whether the crystal can be so doped or so heated isn't calculated.", "The remaining notes are on the crystal's structure and ground state.", "The gap in r²SCAN+rVV10 is typically 20 to 30% too narrow, by our tests."], "caution": "Some of these results are doubtful; see the notes after them.", "values": {"net_doping_per_cm3": [1e+18, 1e+19, 1e+20, 1e+21], "seebeck_coefficient_microvolt_per_K": {"300 K": [-384, -196, -60, null], "600 K": [-475, -280, -111, null], "900 K": [-528, -332, -151, null]}, "seebeck_coefficient_with_scattering_by_density_of_states_microvolt_per_K": {"300 K": [-335, -154, -37, null], "600 K": [-426, -233, -76, null], "900 K": [-478, -283, -109, null]}, "seebeck_coefficient_by_axis_microvolt_per_K": {"a": {"300 K": [-384, -195, -59, null], "600 K": [-474, -280, -111, null], "900 K": [-528, -332, -151, null]}, "c": {"300 K": [-384, -196, -60, null], "600 K": [-475, -280, -111, null], "900 K": [-529, -332, -152, null]}}, "conductivity_over_relaxation_time_1e18_per_ohm_m_s": {"300 K": [0.065, 0.64, 6.1, null], "600 K": [0.063, 0.63, 6.0, null], "900 K": [0.061, 0.61, 5.9, null]}, "conductivity_over_relaxation_time_by_axis_1e18_per_ohm_m_s": {"a": {"300 K": [0.066, 0.65, 6.2, null], "600 K": [0.064, 0.64, 6.1, null], "900 K": [0.062, 0.62, 6.0, null]}, "c": {"300 K": [0.063, 0.62, 6.0, null], "600 K": [0.061, 0.61, 5.9, null], "900 K": [0.06, 0.59, 5.8, null]}}, "fermi_level_above_the_conduction_band_bottom_eV": {"300 K": [-0.05, 0.02, 0.17, null], "600 K": [-0.15, -0.03, 0.16, null], "900 K": [-0.28, -0.1, 0.14, null]}, "conductivity_mass_in_electron_masses": {"300 K": [0.44, 0.44, 0.46, null], "600 K": [0.45, 0.45, 0.47, null], "900 K": [0.46, 0.46, 0.48, null]}, "seebeck_mass_in_electron_masses": {"300 K": [0.43, 0.43, 0.44, null], "600 K": [0.43, 0.43, 0.44, null], "900 K": [0.44, 0.44, 0.44, null]}, "highest_power_factor_over_relaxation_time_1e10_W_per_m_K2_s": {"300 K": 2.7, "600 K": 7.5, "900 K": 14}, "doping_at_that_power_factor_per_cm3": {"300 K": 3e+19, "600 K": 7e+19, "900 K": 1e+20}, "seebeck_coefficient_at_that_power_factor_microvolt_per_K": {"300 K": -130, "600 K": -132, "900 K": -136}, "gap_of_these_bands_eV": 3.9}, "structure": {"origin_choice": 2, "cell": {"a": 7.181, "c": 5.164}, "sites": [["Rb", "2c", 0.25, 0.25, 0.232], ["Al", "2a", 0.25, 0.75, 0], ["N", "8g", 0.0788, 0.6523, 0.2308], ["H", "8g", 0.0381, 0.4236, 0.8008], ["H", "8g", 0.0665, 0.7141, 0.4066]], "relaxed_in": "r²SCAN+rVV10", "starting_structure": "a measured one from the Crystallography Open Database"}, "ground_state": {"method": "r²SCAN+rVV10", "program": "dft", "energy_above_hull_meV_per_atom": 0, "magnetic_order": "none"}, "notes_on_the_results": {"notes": ["The bands have a gap of 3.90 eV, against a gap of 3.90 eV without spin–orbit coupling.", "Within 0.3 eV of their bottom, the conduction bands have minima at Γ (one valley).", "A null Seebeck coefficient at one doping is where the Fermi level would lie over 0.5 eV beyond the gap, which wasn't calculated.", "The remaining notes are on the crystal's structure and ground state.", "Its volume ends 10% smaller than in the measured structure from which it began. The calculation leaves out thermal and zero-point expansion."]}, "run_times": {"this_property": ["r²SCAN single point (28 atoms, 48 k-points): 7 s on 4 vCPUs (AMD EPYC).", "r²SCAN single point (28 atoms, 144 k-points): 6 s on 16 vCPUs (AMD EPYC).", "r²SCAN single point with band energies (28 atoms, 48 k-points, bands at 58 k-points): 8 s on 16 vCPUs (AMD EPYC).", "r²SCAN single point with band energies (28 atoms, 48 k-points, bands at 8 k-points): 8 s on 4 vCPUs (AMD EPYC).", "r²SCAN+SOC single point with band energies, 3 runs (28 atoms, 48 k-points): from 11 s (bands at 23 k-points) to 19 s (bands at 71 k-points) on 16 vCPUs (AMD EPYC), summing to 43 s.", "BoltzTraP2, band interpolation and Boltzmann transport (28 atoms, 9 bands, 94 irreducible k-points): 4 s on 4 vCPUs (Intel Xeon).", "BoltzTraP2, band interpolation and search for valleys (28 atoms, 9 bands, 94 irreducible k-points): 2 s on 4 vCPUs (Intel Xeon).", "Together these used 17 vCPU-minutes."]}}